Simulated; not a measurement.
{"reaction": "[V(iPr)4]2 → 2 V(iPr)4", "what": "Splitting the dimer of tetraisopropylvanadium, in the gas", "ligands": {"iPr": "isopropyl"}, "about": "Each species is calculated as one uncharged molecule in vacuum, in its lowest form found, whatever its form in a real solid, liquid or vapour. Molecules are chosen to fill series, and some have never been made.", "series": ["Splitting the dimer of M(iPr)4, in the gas", "Splitting the dimer of VZ4, in the gas"], "method": {"program": "The DFT code, in Gaussian basis sets, with all electrons and scalar relativity (X2C).", "structures": "Shapes, conformers and spins were searched with the learned potential OrbMol-v2. The lowest few of each spin were then relaxed in PBE0-D3(BJ), which also gave the harmonic vibrations. That used x2c-TZVPPall on C and H, and the energies' basis on other atoms.", "energies": "Single points on those structures, each with a search for lower electronic states, in x2c-TZVPPall (quadruple zeta from K on) with added diffuse functions, and with no counterpoise correction. Open shells are unrestricted, and so is a singlet where that lowers it. Each species has the spin that is lowest in ωB97M-V, which is the main method. ωB97M(2) is a double hybrid. Its second-order term can fail badly for a partly filled d shell, above all in the first row.", "thermal_terms": "An ideal gas at 1 bar, of rigid rotors with PBE0-D3(BJ)'s unscaled harmonic vibrations. The entropy of modes under about 100 cm⁻¹ is damped by Grimme's formula. Only one conformer counts, so entropies and free energies of floppy molecules are rough. All the methods share these terms, and the spin–orbit shift.", "charges_and_bond_orders": "Intrinsic charges and spin populations come from the DFT code's own form of intrinsic atomic orbitals, and bond orders are Wiberg–Mayer indices in similar orbitals.", "spin_orbit_coupling": "Only degenerate radicals' first-order lowering is counted, from their PBE0 orbitals, or for a free atom from the DFT code's built-in PBE atom."}, "check_against_measurements": "This reaction counts as unchecked, as the check had too few cases like it. On 20 measured enthalpies of splitting dimers (halides of Li, Na, K, Al, Ga, In, Sn and Fe, and Al2Me6), ωB97M-V is off by a mean of 5 kJ/mol (3.1%), and passes the marks that were set beforehand.", "check_of_the_search": "Of 139 random reactions that were searched again, with 2.5 times the effort and other random starts, 0 of 263 species and 2 of 32 saddles came out over 4 kJ/mol lower. The largest fall in a barrier was 41 kJ/mol (13%). The reaction enthalpies moved by a mean of 0.1 kJ/mol (0.04%). That leaves out 1 whose repeat hadn't ended.", "doubts": ["Some of these results are doubtful; see the notes after them."], "products_less_reactants": {"enthalpy_at_298_K_kJ_per_mol": {"ωB97M-V": 18.0, "PBE0-D3(BJ)": 17.3, "r²SCAN-D4": 14.8, "ωB97M(2)": 15.4}, "agreement": "The 4 values agree on its sign. They span 3 kJ/mol, or 18% of ωB97M-V's.", "its_parts_kJ_per_mol": {"ωB97M-V electronic energy": 24.2, "spin–orbit shift": 0.0, "PBE0-D3(BJ) zero-point energy": -3.9, "heating to 298 K": -2.3}, "PBE0-D3(BJ)_entropy_at_298_K_J_per_mol_K": 175, "ωB97M-V_Gibbs_energy_at_1_bar_kJ_per_mol": {"298 K": -34, "500 K": -73, "700 K": -113}, "D3(BJ)_dispersion's_part_of_PBE0's_value_kJ_per_mol": 28.6}, "ceilings_on_the_rate": {"method": "A rough ceiling, as no path was searched: the equilibrium constant, times the rate at which the two products would rejoin if every collision of hard spheres 5 Å across did so, and at most kT/h. A barrier to rejoining, a change of spin or the need to line up makes the real rate lower, perhaps by powers of ten. It's the forward rate alone, in the high-pressure limit, so a small molecule at a reactor's pressure can be far slower, and a surface far faster. The rates aren't checked against measurements, and an error of 10 kJ/mol changes one 8-fold at 300 °C. The methods share their entropies, whose error can be tenfold too, and isn't in the spread.", "200 °C": "In every method it's at the cap that kT/h sets, 10^13.0 per s, so the energies don't limit it.", "300 °C": "In every method it's at the cap that kT/h sets, 10^13.1 per s, so the energies don't limit it.", "400 °C": "In every method it's at the cap that kT/h sets, 10^13.1 per s, so the energies don't limit it."}, "species": [{"species": "[V(iPr)4]2", "name": "tetraisopropylvanadium dimer", "formula": "C24H56V2", "spin": "singlet", "⟨S²⟩_in_ωB97M-V": 1.045, "spins_tried": ["singlet", "triplet"], "electronic_energies_of_other_low_spins_over_this_one_kJ_per_mol": {"triplet": {"ωB97M-V": 0.0, "PBE0-D3(BJ)": 0.0, "r²SCAN-D4": 0.0, "ωB97M(2)": 0.0}}, "starts_relaxed": {"by the learned potential": 94, "by DFT, until clearly higher": 6}, "in_PBE0-D3(BJ)": {"bonds_to_the_centre": [{"ligand": "iPr", "count": 1, "distances_Å": {"V–C": 2.039}, "bond_order": 0.81, "relaxed_force_constant_N_per_m": 184, "ligand's_intrinsic_charge_e": -0.33}, {"ligand": "iPr", "count": 7, "distances_Å": {"V–C": 2.018}, "bond_order": 0.82, "relaxed_force_constant_N_per_m": 153, "ligand's_intrinsic_charge_e": -0.3}], "angles_degrees": {"C–V–C": [105, 106, 109, 110, 113, 114]}, "distance_between_the_centres_Å": 6.841, "bond_order_between_the_centres": 0.0, "centre's_charge_e": {"intrinsic": 1.23, "Bader": 1.66}, "centre's_intrinsic_spin_population": 1.21, "dipole_moment_D": 0.22, "highest_filled_level_eV": -5.92, "orbital_gap_eV": 4.33, "zero_point_energy_kJ_per_mol": 1928.8, "entropy_at_298_K_J_per_mol_K": 1076, "strongest_harmonic_infrared_bands_[cm⁻¹,km/mol]": [[491, 183], [3007, 890], [3069, 206], [3075, 204], [3108, 268]], "atoms_Å": "V 0.000 0.000 0.000; C -2.466 -1.278 -1.036; C -1.402 -0.276 -1.455; C -0.783 -0.631 -2.797; H -3.233 -1.391 -1.814; H -2.979 -0.985 -0.118; H -2.042 -2.274 -0.873; H -1.859 0.724 -1.520; H -0.296 -1.610 -2.765; H -0.033 0.097 -3.116; H -1.538 -0.681 -3.592; C -0.014 0.679 2.934; C -0.749 -0.115 1.870; C -1.136 -1.499 2.355; H 0.181 1.709 2.630; H -0.584 0.720 3.871; H 0.949 0.218 3.171; H -1.665 0.437 1.564; H -1.638 -2.094 1.589; H -0.249 -2.053 2.673; H -1.808 -1.451 3.221; C 1.070 -2.802 -0.151; C 1.488 -1.349 -0.052; C 2.621 -1.125 0.929; H 0.741 -3.182 0.819; H 0.252 -2.955 -0.860; H 1.898 -3.443 -0.480; H 1.791 -0.989 -1.059; H 2.320 -1.417 1.939; H 2.941 -0.081 0.970; H 3.506 -1.722 0.679; C -0.253 2.945 -0.181; C 0.782 1.842 -0.316; C 1.675 2.028 -1.528; H -0.902 2.981 -1.061; H -0.896 2.815 0.695; H 0.214 3.934 -0.090; H 1.409 1.819 0.596; H 2.182 3.002 -1.511; H 1.098 1.993 -2.456; H 2.451 1.262 -1.595; V 5.567 -2.577 -3.028; C 5.862 -0.334 -1.043; C 6.520 -0.968 -2.254; C 8.020 -1.124 -2.082; H 6.318 0.632 -0.792; H 4.794 -0.156 -1.193; H 5.964 -0.969 -0.158; H 6.321 -0.342 -3.146; H 8.250 -1.764 -1.225; H 8.501 -1.566 -2.958; H 8.511 -0.160 -1.896; C 5.767 -4.279 -5.484; C 6.215 -2.953 -4.899; C 6.141 -1.819 -5.903; H 5.857 -5.104 -4.772; H 6.353 -4.551 -6.370; H 4.721 -4.233 -5.799; H 7.260 -3.050 -4.534; H 6.495 -0.871 -5.492; H 5.114 -1.666 -6.244; H 6.743 -2.029 -6.796; C 3.227 -0.902 -3.838; C 3.594 -2.213 -3.171; C 2.688 -3.354 -3.586; H 3.316 -0.980 -4.925; H 3.863 -0.073 -3.516; H 2.191 -0.614 -3.625; H 3.543 -2.089 -2.068; H 2.759 -3.538 -4.661; H 2.930 -4.289 -3.075; H 1.635 -3.133 -3.371; C 7.309 -4.758 -1.918; C 5.911 -4.174 -1.832; C 5.426 -4.039 -0.400; H 8.041 -4.102 -1.439; H 7.634 -4.913 -2.950; H 7.374 -5.728 -1.410; H 5.210 -4.824 -2.392; H 5.456 -4.998 0.132; H 6.057 -3.346 0.165; H 4.399 -3.671 -0.339"}}, {"species": "V(iPr)4", "name": "tetraisopropylvanadium", "formula": "C12H28V", "spin": "doublet", "⟨S²⟩_in_ωB97M-V": 0.772, "starts_relaxed": {"by the learned potential": 36, "by DFT, until clearly higher": 2}, "in_PBE0-D3(BJ)": {"bonds_to_the_centre": [{"ligand": "iPr", "count": 4, "distances_Å": {"V–C": 2.019}, "bond_order": 0.82, "relaxed_force_constant_N_per_m": 154, "ligand's_intrinsic_charge_e": -0.31}], "angles_degrees": {"C–V–C": [107, 110, 111]}, "centre's_charge_e": {"intrinsic": 1.23, "Bader": 1.66}, "centre's_intrinsic_spin_population": 1.21, "dipole_moment_D": 0.0, "highest_filled_level_eV": -5.95, "orbital_gap_eV": 4.38, "zero_point_energy_kJ_per_mol": 962.5, "entropy_at_298_K_J_per_mol_K": 625, "strongest_harmonic_infrared_bands_[cm⁻¹,km/mol]": [[497, 158], [2907, 131], [3007, 535], [3073, 173], [3106, 185]], "atoms_Å": "V 0.000 0.000 0.000; C 2.544 1.554 0.347; C 1.834 0.290 0.793; C 1.974 0.039 2.283; H 2.114 2.436 0.829; H 2.484 1.709 -0.733; H 3.609 1.537 0.611; H 2.250 -0.576 0.238; H 1.488 -0.886 2.601; H 3.027 -0.027 2.586; H 1.532 0.857 2.859; C 0.261 -2.999 -0.202; C -0.624 -1.891 0.338; C -2.098 -2.147 0.082; H -0.001 -3.974 0.229; H 1.320 -2.829 0.005; H 0.150 -3.094 -1.285; H -0.456 -1.790 1.430; H -2.309 -2.185 -0.990; H -2.421 -3.108 0.502; H -2.738 -1.375 0.515; C -1.284 0.155 -2.726; C 0.042 0.277 -2.000; C 1.172 -0.425 -2.731; H -1.229 0.559 -3.744; H -1.583 -0.892 -2.818; H -2.093 0.683 -2.214; H 0.296 1.351 -1.883; H 2.137 -0.294 -2.236; H 0.984 -1.500 -2.804; H 1.283 -0.053 -3.758; C -1.615 1.026 2.312; C -1.253 1.324 0.869; C -0.954 2.792 0.635; H -2.470 1.627 2.648; H -1.878 -0.023 2.471; H -0.783 1.261 2.981; H -2.092 1.014 0.212; H -1.801 3.429 0.919; H -0.721 3.013 -0.410; H -0.101 3.117 1.236"}}], "notes_on_the_results": {"doubts": ["In ωB97M-V, [V(iPr)4]2 is a mixture of spins (⟨S²⟩ is 1.05, against 0.00 for a pure singlet), and its energy isn't corrected for that.", "In ωB97M-V the triplet of [V(iPr)4]2 is only 0 kJ/mol higher, which is too little to be sure of its spin."], "remarks": ["The lowest dimer found is a loose pair, with no bonded bridge."]}, "run_times": ["search over shapes, conformers and spins, with the learned potential OrbMol-v2, 2 runs (41 to 82 atoms): 539 to 3,964 s each on 4 vCPUs (AMD EPYC).", "PBE0-D3(BJ) relaxations and vibrations, in the DFT code (82 atoms): 1,116 s on one H200.", "single points in four functionals, with PBE0's charges and bond orders, in the DFT code, 2 runs (82 atoms): 147 to 182 s each on one H200.", "PBE0-D3(BJ) relaxations and vibrations, in the DFT code (41 atoms): 1,263 s on 16 vCPUs (AMD EPYC).", "single points in four functionals, with PBE0's charges and bond orders, in the DFT code (41 atoms): 715 s on 16 vCPUs (AMD EPYC)."]}